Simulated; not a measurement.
{"formula": "LiAc2IrO6", "space_group": "R-3", "property": "relaxed structure and formation energy", "method": {"name": "r²SCAN", "program": "dft", "known_error": "On oxides and halides in our tests, it missed measured formation enthalpies by 0.07 eV per atom and volumes by 1% on average."}, "notes": ["A learned potential took the relaxation's first steps, and DFT finished it. No distortion of lower symmetry was looked for, except any that an order of spins or orbitals brings, so the crystal may be unstable against one.", "The values with spin–orbit coupling rest on a further run, with no atom moved and the spins started along c. All the others leave it out.", "The hull is built from a list of measured and predicted phases of these elements, in the same method. Most of those were relaxed by a learned potential and then loosely by DFT, which in a few left the potential's cell as it was.", "In our tests the cohesive energies of 22 transition metals missed by 0.4 eV per atom on average, and a compound carries its elements' errors in proportion.", "The formation energy is relative to bcc Li, fcc Ac, fcc Ir and O₂ molecules.", "Actinium has no stable isotope, so this crystal is radioactive.", "The magnetic orders were compared without spin–orbit coupling, which is strong on Ir, and can change which is lowest.", "r²SCAN can choose the wrong magnetic order, or give one to a crystal that really has none."], "caution": "Some of these results are doubtful; see the notes after them.", "structure": {"cell": {"a": 5.702, "c": 13.526}, "sites": [["Li", "3a", 0, 0, 0], ["Ac", "6c", 0, 0, 0.25], ["Ir", "3b", 0, 0, 0.5], ["O", "18f", 0.0085, 0.4544, 0.2477]], "relaxed_in": "r²SCAN", "before_relaxation": {"source": "a calculated one from the Alexandria database", "space_group": "C2/m", "cell": {"a": 9.866, "b": 5.636, "c": 5.776, "beta": 125.63}, "sites": [["Li", "2a", 0, 0, 0], ["Ac", "4i", 0.2505, 0, 0.7462], ["Ir", "2d", 0, 0.5, 0.5], ["O", "4i", 0.2573, 0, 0.1889], ["O", "8j", 0.0372, 0.2546, 0.2948]]}}, "values": {"formation_energy_eV_per_atom": -2.587, "energy_above_hull_meV_per_atom": 0, "cohesive_energy_eV_per_atom": 5.87, "band_gap_eV": 0.08, "gap_is_direct": false, "least_direct_gap_eV": 0.16, "density_g_per_cm3": 9.8, "volume_Å3_per_atom": 12.69, "magnetic_order": "ferromagnetic", "kind_of_order_is_decided_in_this_method": true, "net_moment_μB_per_formula_unit": 2.0, "formation_energy_with_spin_orbit_eV_per_atom": -2.591, "band_gap_with_spin_orbit_eV": 0.0, "dimensions_of_bonding": 3, "is_polar": false, "nearest_neighbours_Å": {"Ir–O": 1.96, "Li–O": 2.07, "Ac–O": 2.57}, "neighbours": {"Li": "6 O at 2.07 Å [LiO₆ octahedron]", "Ac": "12 O (3 at 2.57, 6 at 2.81 and 3 at 3.14 Å) [distorted AcO₁₂ cuboctahedron]", "Ir": "6 O at 1.96 Å [IrO₆ octahedron]", "O": "1 Ir at 1.96 Å, 1 Li at 2.07 Å and 4 Ac (1 at 2.57, 2 at 2.81 and 1 at 3.14 Å)"}, "shortest_distances_of_other_pairs_Å": {"Li–Ac": 3.38, "Ac–Ir": 3.38, "Ac–Ac": 3.99, "Li–Ir": 3.99}, "lowest_mixture_of_other_formulas": [{"formula": "Ac5Ir2O12", "space_group": "C2/m", "share_of_atoms": 0.633, "formation_energy_eV_per_atom": -2.765, "structure_is_from": "Alexandria"}, {"formula": "Li4IrO5", "space_group": "P-1", "share_of_atoms": 0.25, "formation_energy_eV_per_atom": -1.69, "structure_is_by_analogy": true}, {"formula": "Ac2IrO6", "space_group": "P2_1/c", "share_of_atoms": 0.075, "formation_energy_eV_per_atom": -2.481, "structure_is_from": "Alexandria"}, {"formula": "Ac2O3", "space_group": "P-3m1", "share_of_atoms": 0.042, "formation_energy_eV_per_atom": -3.6, "structure_is_from": "the Materials Project"}], "energy_above_that_mixture_meV_per_atom": -78}, "notes_on_the_results": {"notes": ["The crystal's relaxation began in space group C2/m with 10 atoms in the primitive cell, and didn't keep that symmetry, though it ended within 0.03 Å of some that it had lacked.", "Through its 6 O, Li shares faces with 8 Ac, and corners with 6 Ir. Through its 12 O, Ac shares faces with 4 Li, 6 Ac and 4 Ir, and corners with 12 Ac. Through its 6 O, Ir shares faces with 8 Ac, and corners with 6 Li.", "Another structure of this formula, one built by analogy with a form of LiLa₂IrO₆, in space group P2_1/c, lies 1 meV per atom above the crystal, which counts as a tie, and has nearly the same volume.", "The band gap is indirect, from a point near k = (0.28, 0.04, 1.12) to the zone-boundary point k = (0.5, 0, 0.5). Both edges of the gap belong to the minority spin. The least direct gap within one spin lies at a point near k = (0.53, −0.04, 0.23). Here k is in the reciprocal axes of the conventional cell.", "With spin–orbit coupling it has no gap, as the valence and conduction bands, of both spins together, overlap by at least 0.04 eV.", "Without a U, the gap in r²SCAN of a compound with moments on an open d shell can be several times too narrow.", "By the formula's charges, its Ir has four 5d electrons, and in an octahedron spin–orbit coupling usually leaves such an ion with no moment (J = 0). So the real crystal may well have no moments on Ir, and no order of them. In our tests K₂OsBr₆ and Ba₂YIrO₆ kept their moments even with the coupling, though both are really non-magnetic (Warzanowski et al., doi:10.1103/PhysRevB.108.125120, 2023; and Hammerath et al., arXiv:1707.06027, 2017)."]}, "run_times": {"relaxation_and_ground_state": ["The learned potential PET-MAD, first guess at the structure, which DFT may not use (10 atoms): 12 s on 4 vCPUs (AMD EPYC).", "r²SCAN single point, 3 runs (10 atoms): from 28 s (6×6×6 k-mesh, light settings) to 71 s (6×6×6 k-mesh, spin-polarised, light settings) on 4 vCPUs (Intel Xeon), summing to 2.2 min.", "r²SCAN single point, 13 runs (spin-polarised): from 16 s (10 atoms, 240 k-points, light settings) to 4.3 min (20 atoms, 450 k-points) on 16 vCPUs, summing to 17 min.", "r²SCAN relaxation, 3 runs (spin-polarised): from 2.5 min (10 atoms, 300 k-points, 8 steps) to 11 min (20 atoms, 150 k-points, 23 steps) on 16 vCPUs (Intel Xeon), summing to 21 min.", "r²SCAN single point with band energies, 4 runs (10 atoms, spin-polarised): from 37 s (6×6×6 k-mesh, bands at 16 k-points) to 2.3 min (9×9×9 k-mesh, bands at 871 k-points) on 16 vCPUs, summing to 5.1 min.", "r²SCAN+SOC single point with band energies (10 atoms, 6×6×6 k-mesh, bands at 16 k-points): 2.9 min on 16 vCPUs (Intel Xeon).", "Together these used 13 vCPU-hours."]}}